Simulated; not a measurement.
{"formula": "SrLaMgNbO6", "space_group": "I-4", "property": "elastic stiffness", "method": {"name": "r²SCAN, from the stresses under small strains with the atoms relaxed, at 0 K", "program": "dft", "known_error": "In our tests of r²SCAN on semiconductors and insulators without moments, the bulk modulus was typically 6% from the measured one (167 crystals), and the shear modulus 4%, mostly too high (57)."}, "notes": ["The remaining notes are on the crystal's structure and ground state.", "In a wide-gap oxide of Ti, V, Nb, Ta, Mo or W, the gap in r²SCAN is typically 0 to 15% below the measured edge of absorption, by our tests."], "caution": "Some of these results are doubtful; see the notes after them.", "values": {"bulk_modulus_GPa": null, "shear_modulus_GPa": null, "young_modulus_GPa": null, "poisson_ratio": null, "elastically_stable": null, "elastic_constants_GPa": null, "density_g_per_cm3": 5.79}, "structure": {"cell": {"a": 5.595, "c": 8.054}, "sites": [["Sr", "2a", 0, 0, 0], ["La", "2b", 0, 0, 0.5], ["Mg", "2c", 0, 0.5, 0.25], ["Nb", "2d", 0, 0.5, 0.75], ["O", "4f", 0, 0.5, 0.5041], ["O", "8g", 0.1883, 0.1996, 0.7405]], "relaxed_in": "r²SCAN", "starting_structure": "a calculated one from the Alexandria database"}, "ground_state": {"method": "r²SCAN", "program": "dft", "energy_above_hull_meV_per_atom": 1, "magnetic_order": "none"}, "notes_on_the_results": {"notes": ["A strain of about 1% moves atoms by up to 0.39 Å, and that cell ends about 2 meV per atom below the relaxed crystal. So the crystal is unstable, or only a small barrier keeps it from a lower structure, and there are no reliable elastic constants. Atoms of the site O2, counting that element's sites in the structure's order, move furthest, one of them roughly along [012], under the strain ε₃ = −1%, ε₄ = −1.5%, ε₆ = −1.5% (x along a and y in the plane of a and b).", "A linear fit to the stresses all the same gives, in GPa, C₁₁ = 255, C₁₂ = 78.9, C₁₃ = 111, C₃₃ = 235, C₄₄ = 56.6, C₆₆ = 58.2, C₁₆ = 1.2 (atoms relaxed under strains of about 1%, x along a and y in the plane of a and b). Hill's mean of those gives a bulk modulus of 150 GPa and a shear modulus of 63.0 GPa. These numbers may be far off, and don't count as results.", "That fit includes the lower structure's stress, so its numbers aren't this crystal's."]}, "run_times": {"this_property": ["r²SCAN relaxation in a fixed cell for the elastic constants, 4 runs (10 atoms, 144 k-points): from 16 s (5 steps) to 30 s (8 steps) on 16 vCPUs (AMD EPYC), summing to 93 s."]}}